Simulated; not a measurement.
{"formula": "Ca2AgCoN2", "space_group": "Pmmm", "property": "band gap and magnetic moments under pressure", "method": {"name": "r²SCAN, from cells of slightly less and more volume with the shape and atoms relaxed, at 0 K", "program": "dft", "known_error": "In our tests of r²SCAN on nine mostly stiff crystals without moments, the gap's dE/d ln V was on average 1.0 eV from the measured one and its dE/dP 7 meV per GPa, though a soft crystal's error per GPa can be many times that, and those tests say nothing of a magnet's slopes."}, "notes": ["The remaining notes are on the crystal's structure and ground state.", "r²SCAN can choose the wrong magnetic order, or give one to a crystal that really has none."], "caution": "Some of these results are doubtful; see the notes after them.", "values": {"gap_slope_with_pressure_meV_per_GPa": -45.7, "gap_slope_with_log_volume_eV": 3.96, "least_direct_gap_slope_with_log_volume_eV": 3.58, "log_moment_slope_with_log_volume": 0.67, "hydrostatic_bulk_modulus_GPa": 86.6}, "structure": {"cell": {"a": 3.513, "b": 4.108, "c": 6.709}, "sites": [["Ag", "1a", 0, 0, 0], ["Ca", "2t", 0.5, 0.5, 0.2504], ["Co", "1c", 0, 0, 0.5], ["N", "1d", 0.5, 0, 0.5], ["N", "1e", 0, 0.5, 0]], "relaxed_in": "r²SCAN", "starting_structure": "a calculated one from the Open Quantum Materials Database"}, "ground_state": {"method": "r²SCAN", "program": "dft", "energy_above_hull_meV_per_atom": 130, "band_gap_eV": 0.39, "magnetic_order": "antiferromagnetic"}, "notes_on_the_results": {"notes": ["With 1% less and more volume (steps of 0.01 in ln V), and the shape and atoms relaxed, in the same magnetic order, the pressure changes by +0.88 and −0.85 GPa, which is a bulk modulus of 86.6 GPa. Each 1% of volume changes a by 0.19%, b by 0.25% and c by 0.55%.", "The r²SCAN gap changes by −40 meV when squeezed and by +39 meV when stretched, so dE/d ln V is 3.96 eV and dE/dP is −45.7 meV per GPa.", "The least direct gap changes by −36 meV when squeezed and by +35 meV when stretched, so its dE/d ln V is 3.58 eV and its dE/dP is −41.3 meV per GPa.", "The integral of the spin density's size, which is 0.31 μB per atom, changes by −0.67% when squeezed and by +0.67% when stretched, so d ln m/d ln V is 0.67.", "Its elastic constants didn't settle whether the structure is mechanically stable, and these results are for it with its symmetry kept.", "The remaining notes are on the crystal's structure and ground state.", "Without a U, the gap in r²SCAN of a compound with moments on an open d shell can be several times too narrow."]}, "run_times": {"this_property": ["r²SCAN relaxation in a fixed cell, 6 runs (12 atoms, 192 k-points, spin-polarised): from 19 s (2 steps) to 37 s (3 steps) on 16 vCPUs (Intel Xeon), summing to 2.8 min.", "r²SCAN single point with band energies, 3 runs (12 atoms, 192 k-points, bands at 35 k-points, spin-polarised): 15 to 32 s each on 16 vCPUs (Intel Xeon), summing to 72 s.", "Together these used 64 vCPU-minutes."]}}